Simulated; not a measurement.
{"formula": "CsEuSiS4", "space_group": "P2_12_12_1", "property": "band gap and magnetic moments under pressure", "method": {"name": "r²SCAN+rVV10, from cells of slightly less and more volume with the shape and atoms relaxed, at 0 K", "program": "dft", "known_error": "In our tests of r²SCAN on nine mostly stiff crystals without moments, the gap's dE/d ln V was on average 1.0 eV from the measured one and its dE/dP 7 meV per GPa, though a soft crystal's error per GPa can be many times that, and those tests say nothing of a magnet's slopes."}, "notes": ["The remaining notes are on the crystal's structure and ground state.", "r²SCAN puts Eu's filled 4f levels too high, which narrows the gap of a compound of divalent Eu or closes it, and its volume can be 5% too small. It also binds trivalent Eu too weakly, by about 0.6 eV for each Eu atom beyond its usual error, in our test against measurement.", "Beside the open 4f shell of trivalent Ce, Eu or Yb, the gap in r²SCAN+rVV10 usually opens at the 4f levels, and was 4 to 8 times too narrow in our tests on five oxides.", "r²SCAN+rVV10 can choose the wrong magnetic order, or give one to a crystal that really has none."], "caution": "The crystal's structure or ground state is in some doubt; see the notes after the results.", "structure": {"cell": {"a": 6.466, "b": 6.761, "c": 17.56}, "sites": [["Cs", "4a", -0.0094, 0.0098, 0.0324], ["Eu", "4a", 0.2118, 0.529, 0.7254], ["Si", "4a", 0.2152, 0.0192, 0.3357], ["S", "4a", 0.0432, 0.5169, 0.0915], ["S", "4a", 0.0674, 0.7514, 0.8569], ["S", "4a", 0.1116, 0.2467, 0.8468], ["S", "4a", 0.113, 0.0689, 0.2223]], "relaxed_in": "r²SCAN+rVV10", "starting_structure": "a measured one from the Crystallography Open Database"}, "values": {"gap_slope_with_pressure_meV_per_GPa": -45.3, "gap_slope_with_log_volume_eV": 1.08, "least_direct_gap_slope_with_log_volume_eV": 1.0, "log_moment_slope_with_log_volume": 0.1, "hydrostatic_bulk_modulus_GPa": 23.8}, "ground_state": {"method": "r²SCAN+rVV10", "program": "dft", "energy_above_hull_meV_per_atom": 0, "band_gap_eV": 0.12, "magnetic_order": "ferromagnetic", "kind_of_order_is_decided_in_this_method": false}, "notes_on_the_results": {"notes": ["With 1% less and more volume (steps of 0.01 in ln V), and the shape and atoms relaxed, in the same magnetic order, the pressure changes by +0.24 and −0.23 GPa, which is a bulk modulus of 23.8 GPa. Each 1% of volume changes a by 0.36%, b by 0.27% and c by 0.38%.", "The r²SCAN+rVV10 gap changes by −11 meV when squeezed and by +10 meV when stretched, so dE/d ln V is 1.08 eV and dE/dP is −45.3 meV per GPa.", "The least direct gap changes by −10 meV when squeezed and by +10 meV when stretched, so its dE/d ln V is 1.00 eV and its dE/dP is −42.1 meV per GPa.", "The integral of the spin density's size, which is 0.99 μB per atom, changes by −0.10% when squeezed and by +0.10% when stretched, so d ln m/d ln V is 0.10. The net moment doesn't change.", "The remaining notes are on the crystal's structure and ground state.", "Learned potentials relaxed some other structures of this formula and put them higher, and DFT didn't calculate them, so one may still be lower.", "Its Eu has a moment of about 6 μB, which marks it as trivalent, or nearly so. The real trivalent ion has no moment in its ground state, since its orbital moment, which is left out here, cancels its spin. r²SCAN+rVV10 also puts its one empty majority-spin 4f level at or just above the Fermi level, which closes any real gap or makes it far too narrow.", "The magnetic order is undecided, since the lowest states are too close to rank with confidence."]}, "run_times": {"this_property": ["r²SCAN+rVV10 relaxation in a fixed cell, 6 runs (28 atoms, 60 k-points, spin-polarised): from 70 s (1 step) to 3.0 min (5 steps) on 16 vCPUs (AMD EPYC), summing to 13 min.", "r²SCAN+rVV10 single point with band energies, 3 runs (28 atoms, 60 k-points, bands at 79 k-points, spin-polarised): 1.9 to 2.3 min each on 16 vCPUs (AMD EPYC), summing to 6.5 min.", "Together these used 5.2 vCPU-hours."]}}